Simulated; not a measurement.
{"step": "PhEt* + O* → cyclo[C(CH2CH2)CHCHCHCHCH]* + OH*", "abbreviations": {"PhEt": "ethylbenzene, C8H10"}, "face": "Ru(10-15)", "about": "Part of a network of reactions for the thermal atomic layer deposition of Ru on itself. The slab was cut from the crystal at rev-vdW-DF2's lattice (a = 2.711, c = 4.276 Å), and is 7.2 Å thick, with its lowest 50% of atoms held. It has narrow (0001) terraces, between steps of both close-packed sorts. In rev-vdW-DF2's tests of this slab with Cl, CO and an adatom, a finer k-mesh than the energies' moved an energy of adsorption by up to 0.01 eV (0.6%), a wider cell (where the site was the same) by 0.01 eV (0.6%), and more held layers by 0.13 eV (7.0%), where the percentages are of those energies' mean size.", "method": "Plane-wave PAW DFT in our DFT code. rev-vdW-DF2 made the structures and vibrations, from starts that learned potentials proposed, and r²SCAN+rVV10, optB88-vdW and RPBE are single points on those structures. optB88-vdW is close kin to rev-vdW-DF2, so their agreement shows little, and RPBE has no dispersion, so it binds large fragments too weakly. A star marks what is adsorbed. Each fragment is alone in its cell on a clean face, where a film that grows is crowded and rough. Energies are electronic, with no zero-point energy unless they say so. The slab is Ru80, with its lowest 40 atoms held, in a cell of 1.35 nm² by 25 Å, with a dipole correction. Its k-mesh is 2×2 shifted for structures and 3×3 for energies, which are extrapolated from a Gaussian smearing of 0.2 eV. Each energy had a search for lower electronic states. rev-vdW-DF2's also tested for a magnet, and the other methods have spin only where it found one. Wavenumbers are with the slab held still, so by the reduced mass the stretch of a bond to one of its atoms is too low, by up to about half where that atom is much the lighter. Reactants and products are each at their lowest found, and apart, from runs that aren't among those timed here. Atoms count as bonded within 1.22 times the sum of their covalent radii plus 0.1 Å, and hollows of different stacking aren't told apart.", "search": "The learned potential PET-MAD began 18 scans and 40 guesses with the bonds half made, and refined the lowest, which it also tried at 24 other places. Another learned potential climbed from 32 copies of the lowest tops. DFT tried 4 of the lowest paths, and a lower one may exist. Moves between sites and conformers are taken to be faster than the step. One calculator jumped between all these structures, which is the likely cause of any warning on its trajectory's energy.", "known_errors": ["Against 15 barriers of small molecules on Ru, Rh, Ir and NiAl, derived from measurements (three are those of functionals that match molecular beams, one of them RPBE), the mean absolute error was 0.41 eV (46% of the mean size) in rev-vdW-DF2, 0.50 (55%) in r²SCAN+rVV10, 0.35 (39%) in optB88-vdW and 0.16 (18%) in RPBE. On average rev-vdW-DF2 put the 7 from the gas 0.56 eV (77%) too low, the 5 splittings on the surface 0.29 eV (31%) too low and the 3 recombinations 0.28 eV (22%) too high. In rev-vdW-DF2, 29 differences between them of over 0.2 eV (0.87 on average) were 58% off, and 86% had the right sign. So rev-vdW-DF2 missed our pass mark (0.2 eV and 25%, with differences under 50% off and 85% right in sign). RPBE met it. Trends between faces are barely tested. No measured case had a halogen, a precursor or a large ligand, or was on Mo or a silicide.", "A random 162 steps were searched again on PET-MAD alone, about three times as hard and from another seed. In rev-vdW-DF2 its top was over 0.1 eV lower (about 14% of a typical barrier) in 24, and that much higher in 11. Only 10 of the lower ones were converged saddles that lead to the products, and those were at most 0.5 eV lower.", "As a test of the program alone, VASP made r²SCAN+rVV10 single points on the same structures for 1099 steps of smaller fragments without spin. Its barriers differed from our DFT code's by a mean 0.004 eV (0.6% of their mean size), and by at most 0.03."], "outcome": "The top is a saddle that was converged on DFT's forces, with a negative curvature along its mode. DFT relaxations from its two sides gave the structures before and after it. Those could stop at 0.05 eV/Å, so either may be a shelf and no true minimum.", "top_above_the_reactants_eV": {"rev-vdW-DF2": 1.52, "r²SCAN+rVV10": 1.59, "optB88-vdW": 1.58, "RPBE": 1.66, "range": "0.14 eV, 9% of their mean size (0.07 eV without RPBE)"}, "reaction_energy_eV": {"rev-vdW-DF2": 0.04, "r²SCAN+rVV10": 0.04, "optB88-vdW": 0.05, "RPBE": 0.04, "range": "0.01 eV, of values near zero (0.01 eV without RPBE)", "signs": "agree"}, "rates": {"about": "By transition-state theory, at kT/h over the highest in free energy of the top and the two sides, with no tunnelling, diffusion or count of equivalent paths. Where two fragments meet, a constant is per site, and is to be multiplied by both coverages. The adsorbate's atoms vibrate harmonically on a rigid slab, with imaginary modes and those under 50 cm⁻¹ raised to that, which understates the entropy of what is loosely bound.", "°C": [200, 300, 400], "forward": {"rev-vdW-DF2_zero_point_change_to_the_top_eV": -0.12, "rev-vdW-DF2_prefactor_over_the_top_at_300_°C_per_s": "8.6e+11", "log10_rate_constant_per_s": {"rev-vdW-DF2": [-3.0, -0.4, 1.5], "r²SCAN+rVV10": [-3.7, -1.0, 1.0], "optB88-vdW": [-3.7, -1.0, 1.0], "RPBE": [-4.5, -1.6, 0.4], "range": [1.5, 1.2, 1.1], "range_without_RPBE": [0.7, 0.6, 0.5]}}, "backward": {"rev-vdW-DF2_zero_point_change_to_the_top_eV": -0.11, "rev-vdW-DF2_prefactor_over_the_top_at_300_°C_per_s": "2.0e+12", "log10_rate_constant_per_s": {"rev-vdW-DF2": [-2.3, 0.2, 2.0], "r²SCAN+rVV10": [-3.0, -0.3, 1.5], "optB88-vdW": [-2.9, -0.2, 1.6], "RPBE": [-3.9, -1.1, 0.9], "range": [1.6, 1.3, 1.1], "range_without_RPBE": [0.7, 0.5, 0.5]}}}, "in_rev-vdW-DF2": {"apart": {"PhEt*": "C to 1 Ru (×4)", "O*": "O to 2 Ru", "cyclo[C(CH2CH2)CHCHCHCHCH]*": "C to 1 Ru (×7)", "OH*": "O to 2 Ru"}, "along_the_path": {"before": {"eV_against_the_top_on_the_structures_mesh": -1.2, "parting_C1–H2_Å": 1.11, "forming_H2–O19_Å": 3.15, "bonded": "C to 1 Ru (×6); O to 3 Ru"}, "top": {"eV_against_the_top_on_the_structures_mesh": 0.0, "parting_C1–H2_Å": 1.44, "forming_H2–O19_Å": 1.23, "bonded": "C to 1 Ru (×7); H to 1 Ru; O to 3 Ru"}, "after": {"eV_against_the_top_on_the_structures_mesh": -0.79, "parting_C1–H2_Å": 2.96, "forming_H2–O19_Å": 0.98, "bonded": "C to 1 Ru (×7); O to 2 Ru"}}, "at_the_top": {"bonds_to_the_slab_Å": {"C1–Ru(s)": [2.29], "H2–Ru(s)": [1.9], "C8–Ru(s)": [2.16], "C9–Ru(s)": [2.44], "C11–Ru(s)": [2.25], "C13–Ru(s)": [2.16], "C15–Ru(s)": [2.4], "C17–Ru(s)": [2.25], "O19–Ru(s)": [2.05, 2.16, 2.19]}, "own_bonds_Å": {"C1–C5": 1.53, "C5–C8": 1.51, "C8–C9": 1.43, "C9–C11": 1.46, "C11–C13": 1.43, "C13–C15": 1.42, "C8–C17": 1.44, "C15–C17": 1.45, "H2–O19": 1.23}, "bader_charge_e": -1.01, "bader_charges_e": {"C1": -0.3, "C5": 0.07, "C8": -0.08, "C9": -0.1, "C11": -0.1, "C13": -0.1, "C15": -0.08, "C17": -0.11, "O19": -0.96}, "work_function_eV": {"clean": 4.87, "with_it": 4.21}, "d_band_centre_of_the_bonded_atoms_when_clean_eV": -1.36, "largest_move_of_a_slab_atom_Å": 0.09, "wavenumbers_cm-1": "1353i 62 70 110 196 231 247 265 268 310 346 381 389 411 491 507 536 557 623 652 750 758 787 807 827 863 870 936 946 960 978 993 1054 1095 1116 1147 1170 1193 1259 1311 1322 1350 1361 1409 1421 1437 1446 1591 2863 2899 2943 2970 3054 3062 3070 3077 3089", "structure_Å": "C1 0.00 0.00 2.13; H2 1.07 -0.84 1.64; H3 -1.04 0.15 1.82; H4 -0.06 -0.85 2.84; C5 0.62 1.23 2.79; H6 0.28 1.32 3.84; H7 1.72 1.12 2.84; C8 0.31 2.52 2.09; C9 1.29 3.54 1.89; H10 2.34 3.28 2.04; C11 0.93 4.95 1.92; H12 1.71 5.68 2.17; C13 -0.45 5.31 2.02; H14 -0.77 6.29 2.37; C15 -1.38 4.30 1.64; H16 -2.44 4.56 1.55; C17 -1.03 2.90 1.71; H18 -1.84 2.18 1.79; O19 1.85 -1.56 1.04; Ru(s) 0.59 -0.16 -0.07; Ru(s) 0.28 2.52 -0.08; Ru(s) -0.01 5.24 -0.09; Ru(s) 2.83 -1.30 -0.87; Ru(s) 0.84 -2.90 -0.15"}}, "run_times": ["a search for a fragment's poses with the learned potential PET-MAD (98 atoms): 733 s on 16 vCPUs (AMD EPYC).", "a search for a step's saddles with the learned potential PET-MAD (99 atoms): 1,523 s on 16 vCPUs (AMD EPYC).", "rev-vdW-DF2 search for a saddle and its ends in our DFT code, with the learned potential PET-MAD choosing the steps, 2 runs (99 atoms): 625 to 1,308 s each on 16 vCPUs (AMD EPYC, Intel Xeon).", "rev-vdW-DF2 relaxation of a slab in our DFT code (80 atoms): 45 s on 16 vCPUs (AMD EPYC).", "rev-vdW-DF2 single point on a slab in our DFT code, with a search for lower electronic states, 3 runs (80 to 99 atoms): 31 to 1,135 s each on 16 vCPUs (AMD EPYC, Intel Xeon).", "r²SCAN+rVV10 single point on a slab in our DFT code, with a search for lower electronic states, 2 runs (80 to 99 atoms): 170 to 345 s each on 16 vCPUs (AMD EPYC, Intel Xeon).", "optB88-vdW single point on a slab in our DFT code, with a search for lower electronic states, 2 runs (80 to 99 atoms): 45 to 141 s each on 16 vCPUs (AMD EPYC, Intel Xeon).", "RPBE single point on a slab in our DFT code, with a search for lower electronic states, 2 runs (80 to 99 atoms): 39 to 195 s each on 16 vCPUs (AMD EPYC, Intel Xeon).", "searches for saddles and their ends with a learned potential, and not DFT (99 atoms): 8 s on one shared H100.", "rev-vdW-DF2 force constants of an adsorbate by finite differences in our DFT code, 4 runs (99 atoms): 534 to 1,515 s each on 16 vCPUs (AMD EPYC, Intel Xeon)."]}